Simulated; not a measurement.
{"formula": "MoS2", "space_group": "P6_3/mmc", "property": "effective masses", "method": {"name": "r²SCAN+rVV10 without spin–orbit coupling or phonons, as the bare bands' conductivity masses, averaged over each edge's carriers at 300 K", "program": "The DFT code and BoltzTraP2 26.3.1", "known_error": "In our tests against HSE06 with spin–orbit coupling, r²SCAN's mean masses were 8% off for the electrons of 12 semiconductors and 13% off for the holes of nine, which were mostly too light."}, "notes": ["A carrier's mass is the harmonic mean over directions.", "The distance to the next band is the least at one k-point, among the states within 0.1 eV of the edge."], "caution": "The crystal's structure or ground state is in some doubt; see the notes after the results.", "structure": {"cell": {"a": 3.176, "c": 12.515}, "sites": [["Mo", "2b", 0, 0, 0.25], ["S", "4f", "1/3", "2/3", 0.1258]], "relaxed_in": "r²SCAN+rVV10", "starting_structure": "a calculated one from the Materials Project"}, "values": {"electron_mass_mₑ": 0.73, "electron_masses_by_direction_mₑ": {"in the ab plane": 0.53, "along c": 3.5}, "electron_density_of_states_mass_mₑ": 3.2, "effective_density_of_conduction_states_at_300_K_per_cm3": 1.4e+20, "conduction_bottom_at": "K", "distance_to_the_next_conduction_band_eV": 0.0, "hole_mass_mₑ": 0.78, "hole_masses_by_direction_mₑ": {"in the ab plane": 0.77, "along c": 0.8}, "hole_density_of_states_mass_mₑ": 0.78, "effective_density_of_valence_states_at_300_K_per_cm3": 1.7e+19, "valence_top_at": "Γ", "distance_to_the_next_valence_band_eV": 0.57}, "measured": ["Measured on MoS2 (P63/mmc): electron mass 0.85 m_e (approximate, electron-doped surface layer, density of order 1e13 cm-2, ARPES).", "Measured: hole mass 0.8 m_e (2H, in the basal plane, 20 K, ARPES)."], "ground_state": {"method": "r²SCAN+rVV10", "program": "dft", "energy_above_hull_meV_per_atom": 5, "magnetic_order": "none"}, "notes_on_the_results": {"notes": ["The remaining notes are on the crystal's structure and ground state.", "The crystal lies 5 meV per atom above another structure of this formula, a measured one (COD 1531960) in space group P6_3/mmc too but with its atoms arranged differently.", "At its size, the gap in r²SCAN+rVV10 is typically 20 to 40% too narrow, by our tests, and can be under half the real one."]}, "run_times": {"this_property": ["r²SCAN+rVV10 single point with band energies, 2 runs (6 atoms, 98 k-points): 5 s (bands at 20 k-points) and 7 s (bands at 63 k-points) on 4 vCPUs (Intel Xeon).", "r²SCAN+rVV10 single point with band energies, 4 runs (6 atoms, 98 k-points): from 4 s (bands at 253 k-points) to 13 s (bands at 320 k-points) on 16 vCPUs, summing to 28 s.", "BoltzTraP2, band interpolation and Boltzmann transport (6 atoms, 4 bands, 543 irreducible k-points): 66 s on 4 vCPUs (AMD EPYC).", "Together these used 13 vCPU-minutes."]}}